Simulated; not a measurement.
{"material": "amorphous Si₅₃Y₂₄Zr₂₃ oxynitride with 30% N", "family": "silicate glasses and oxynitrides", "design": {"base": "Si", "second": "Zr", "second_percent": 23, "third": "Y", "third_percent": 24, "fourth": null, "fourth_percent": 0, "nitrogen": 30}, "nominal_atomic_percent": {"N": 18.61, "O": 43.43, "Si": 20.12, "Y": 9.11, "Zr": 8.73}, "method": "One cell of this glass, which learned potentials quenched from the melt and DFT then relaxed. One cell's values scatter about the glass's. Springs kept the hot anions from pairing. So fast a quench leaves more disorder than a real glass has, and the composition may really crystallise or unmix. VASP then calculated the cells in r²SCAN+rVV10 at one k-point, without spin. A cell counts as relaxed if no force is over 0.15 eV/Å. A learned potential proposes how the ions follow a strain or a field, and directions in which it slides are pinned. That can leave one cell's modulus a fifth too high. The moduli are Voigt's averages, an upper bound. Neighbours are counted within 1.32 times the cation's usual distance to its three nearest anions, and their means are over the cations. The mean bond length averages each kind of bond's median. The formation energy is from the elements' crystals and molecules, whose runs had their own cutoff and k-meshes, with no correction. The electrons' responses are plain r²SCAN's. The spectrum is of independent electrons on a finer mesh, with the empty bands raised by HSE06's shift. Tauc's line is fitted where α is 30,000 to 200,000 per cm, and no gap is given where it ends well below the cells' lowest transitions. The index is at 633 nm, from ε∞ in a finite field, with that spectrum's dispersion.", "check_against_measurements": {"summary": "Against measurements on dense films and bulk glasses of oxides and oxynitrides, this method's mean error, and its root-mean-square error in a change, were: density 1% low and 5% (45 cases); Young's modulus 18% low and 21% (29 cases); index 1% high and 3% (34 cases); dielectric constant κ 3% low and 37% (76 cases); Tauc gap 13% low and 23% (31 cases, and 1 with no value). Over amorphous materials of all sorts, they were 1% high and 2% for 50 bond lengths, and 1% high and 13% for 53 coordination numbers. No formation energy or thermal conductivity was compared.", "properties": {"density": {"bar": "met", "least_change_taken_as_resolved": "12%"}, "Young's modulus": {"bar": "missed, with an error in a change of 21% (23% among films), against a bar of 11% and 64% for predicting no change", "least_change_taken_as_resolved": "26%"}, "refractive index": {"bar": "missed, with an error in a change of 4.1% among films, against a bar of 3.5% and 19% for predicting no change", "least_change_taken_as_resolved": "7%"}, "dielectric constant κ": {"bar": "missed, with an error in a change of 37% (45% among films), against a bar of 15% and 90% for predicting no change", "least_change_taken_as_resolved": "45%"}, "Tauc gap": {"bar": "missed, with an error in a change of 23%, against a bar of 9% and 39% for predicting no change", "least_change_taken_as_resolved": "26%"}, "mean bond length": {"bar": "missed, with an error in a change of 2.7% among films, against a bar of 2% and 22% for predicting no change", "least_change_taken_as_resolved": "4%"}, "mean coordination number": {"bar": "missed, with an error in a change of 13% (15% among films), against a bar of 10% and 69% for predicting no change", "least_change_taken_as_resolved": "17%"}}}, "atoms_in_the_cell": {"N": 19, "O": 45, "Si": 21, "Y": 9, "Zr": 9}, "density_g_per_cm3": 3.964, "youngs_modulus_gpa": 124.202, "mean_coordination": 5.103, "mean_bond_length_angstrom": 2.023, "formation_energy_ev_per_atom": -2.701, "bulk_modulus_gpa": 82.685, "shear_modulus_gpa": 49.695, "failures": [], "structure_from_the_learned_potential": {"cubic_cell_side_angstrom": 11.039, "positions_angstrom": {"N": [[0.563, 9.844, 1.806], [4.77, 8.254, 5.02], [5.622, 3.835, 7.937], [7.406, 10.335, 8.522], [5.74, 1.41, 9.539], [0.622, 3.19, 1.848], [2.926, 1.858, 2.663], [8.099, 7.705, 7.293], [7.215, 10.343, 0.034], [1.897, 6.538, 4.971], [8.844, 2.817, 8.735], [10.836, 1.872, 6.827], [6.87, 2.095, 5.95], [7.395, 5.017, 5.646], [1.078, 2.9, 4.734], [9.551, 10.447, 3.845], [9.27, 4.193, 2.147], [4.236, 6.358, 7.126], [9.051, 5.657, 8.717]], "O": [[9.334, 1.994, 4.526], [4.229, 6.864, 2.62], [1.55, 10.352, 8.465], [0.745, 8.81, 4.217], [5.539, 0.219, 4.226], [7.511, 1.522, 2.809], [9.559, 1.842, 0.692], [8.571, 6.468, 1.006], [6.755, 7.449, 3.268], [2.742, 4.571, 2.265], [2.625, 2.893, 0.063], [5.042, 3.214, 0.948], [8.01, 8.052, 9.995], [7.269, 9.863, 2.702], [0.167, 1.313, 9.372], [1.706, 5.364, 7.368], [2.808, 8.847, 0.619], [7.512, 9.839, 5.769], [2.967, 1.029, 5.378], [10.229, 4.247, 10.712], [10.859, 7.236, 10.902], [7.681, 4.337, 10.781], [9.781, 10.034, 10.285], [4.026, 4.967, 9.606], [10.117, 7.036, 5.153], [4.384, 10.778, 1.158], [5.639, 8.821, 7.435], [4.752, 9.898, 9.814], [1.97, 0.201, 10.782], [6.319, 6.329, 8.956], [5.157, 5.594, 4.41], [5.46, 3.205, 3.73], [0.148, 6.672, 2.328], [9.282, 8.515, 1.847], [3.183, 8.978, 6.904], [10.046, 4.266, 5.301], [5.331, 8.205, 0.65], [0.63, 8.426, 6.758], [6.764, 4.992, 2.139], [0.371, 3.712, 8.529], [1.106, 0.38, 3.697], [1.666, 7.842, 9.009], [3.411, 4.22, 5.829], [3.133, 9.758, 3.272], [2.79, 1.781, 8.688]], "Si": [[4.523, 7.964, 6.659], [2.247, 3.115, 1.616], [0.086, 10.146, 3.428], [7.848, 6.919, 8.79], [2.045, 1.658, 4.164], [1.685, 0.77, 9.301], [0.62, 7.617, 5.346], [2.801, 5.706, 6.222], [10.541, 2.622, 5.391], [6.122, 10.837, 9.764], [10.22, 3.229, 1.071], [4.32, 9.383, 0.268], [8.066, 4.932, 1.222], [10.062, 7.196, 1.27], [5.266, 7.132, 3.878], [8.285, 9.706, 9.883], [1.798, 8.884, 7.79], [8.9, 4.222, 9.686], [10.461, 2.372, 8.367], [7.221, 9.168, 7.228], [5.066, 5.415, 8.429]], "Y": [[8.984, 0.015, 1.544], [0.411, 4.747, 3.457], [0.579, 5.74, 9.265], [0.737, 9.25, 10.601], [7.947, 3.587, 3.85], [2.214, 7.79, 2.663], [1.911, 3.003, 7.0], [5.406, 1.39, 2.272], [8.518, 8.528, 4.237]], "Zr": [[4.046, 10.301, 4.892], [7.133, 8.435, 1.374], [7.709, 0.573, 4.609], [2.32, 10.995, 1.752], [8.977, 5.716, 6.44], [4.344, 2.951, 10.055], [6.956, 2.2, 7.995], [5.581, 3.952, 5.761], [4.784, 4.669, 2.503]]}}, "structure_relaxed_by_dft": {"cubic_cell_side_angstrom": 11.023, "positions_angstrom": {"N": [[0.615, 9.773, 1.842], [4.777, 8.259, 5.008], [5.597, 3.837, 7.929], [7.4, 10.329, 8.521], [5.73, 1.425, 9.544], [0.6, 3.17, 1.853], [2.925, 1.866, 2.647], [8.094, 7.713, 7.282], [7.206, 10.33, 0.056], [1.906, 6.526, 4.947], [8.837, 2.846, 8.704], [10.815, 1.86, 6.812], [6.839, 2.071, 5.933], [7.371, 5.021, 5.637], [1.067, 2.9, 4.719], [9.549, 10.399, 3.876], [9.235, 4.187, 2.134], [4.227, 6.354, 7.105], [9.028, 5.665, 8.708]], "O": [[9.317, 1.968, 4.494], [4.229, 6.86, 2.61], [1.527, 10.315, 8.453], [0.773, 8.803, 4.261], [5.52, 0.247, 4.176], [7.511, 1.529, 2.769], [9.523, 1.846, 0.643], [8.552, 6.481, 1.027], [6.763, 7.432, 3.282], [2.695, 4.584, 2.255], [2.582, 2.911, 0.041], [4.988, 3.229, 0.934], [7.999, 8.042, 9.992], [7.279, 9.861, 2.765], [0.159, 1.299, 9.358], [1.697, 5.361, 7.34], [2.817, 8.818, 0.617], [7.477, 9.832, 5.763], [2.955, 1.05, 5.375], [10.234, 4.254, 10.695], [10.885, 7.191, 10.895], [7.676, 4.348, 10.759], [9.78, 10.011, 10.285], [3.968, 4.983, 9.568], [10.112, 6.995, 5.151], [4.387, 10.75, 1.156], [5.623, 8.823, 7.433], [4.75, 9.882, 9.794], [1.96, 0.189, 10.776], [6.298, 6.325, 8.945], [5.131, 5.592, 4.413], [5.468, 3.212, 3.711], [0.1, 6.689, 2.365], [9.279, 8.565, 1.761], [3.171, 8.957, 6.883], [10.014, 4.238, 5.292], [5.354, 8.182, 0.645], [0.623, 8.354, 6.791], [6.715, 5.011, 2.111], [0.4, 3.689, 8.523], [1.101, 0.388, 3.672], [1.731, 7.808, 9.023], [3.407, 4.205, 5.818], [3.152, 9.746, 3.273], [2.79, 1.752, 8.671]], "Si": [[4.526, 7.961, 6.642], [2.223, 3.114, 1.606], [0.098, 10.113, 3.452], [7.83, 6.92, 8.777], [2.041, 1.666, 4.145], [1.673, 0.751, 9.29], [0.623, 7.583, 5.355], [2.8, 5.697, 6.198], [10.518, 2.597, 5.371], [6.121, 10.83, 9.762], [10.19, 3.224, 1.061], [4.327, 9.351, 0.262], [8.036, 4.942, 1.221], [10.044, 7.206, 1.258], [5.264, 7.128, 3.876], [8.276, 9.695, 9.879], [1.808, 8.846, 7.794], [8.905, 4.241, 9.669], [10.445, 2.363, 8.353], [7.208, 9.167, 7.231], [5.038, 5.426, 8.41]], "Y": [[8.985, 0.025, 1.53], [0.401, 4.746, 3.455], [0.703, 5.686, 9.302], [0.75, 9.21, 10.587], [7.927, 3.567, 3.846], [2.206, 7.784, 2.66], [1.917, 2.975, 6.973], [5.418, 1.405, 2.225], [8.496, 8.487, 4.29]], "Zr": [[4.049, 10.31, 4.895], [7.14, 8.436, 1.405], [7.691, 0.54, 4.561], [2.329, 10.975, 1.753], [8.97, 5.678, 6.452], [4.315, 2.96, 10.024], [6.934, 2.232, 7.98], [5.565, 3.947, 5.733], [4.747, 4.681, 2.492]]}}, "run_times": ["melt and quench on the learned potential PET-MAD-S 1.6 (with VASP's single points, to correct its pressure), 6 runs (100 to 103 atoms): 3,221 to 3,569 s each on 4 vCPUs (Intel Xeon).", "r²SCAN+rVV10 relaxation in VASP, 6 runs (100 to 103 atoms): 281 to 1,370 s each on 16 vCPUs (AMD EPYC, Intel Xeon).", "r²SCAN response to a field in VASP, 4 runs (100 to 103 atoms): 846 to 2,690 s each on 16 vCPUs (AMD EPYC, Intel Xeon).", "r²SCAN+rVV10 force constants in VASP, 4 runs (100 to 103 atoms): 518 to 1,537 s each on 16 vCPUs (AMD EPYC).", "r²SCAN+rVV10 elastic constants in VASP, 6 runs (100 to 103 atoms): 727 to 1,200 s each on 16 vCPUs (AMD EPYC, Intel Xeon).", "HSE06 levels in VASP, 4 runs (100 to 103 atoms): 209 to 339 s each on 16 vCPUs (AMD EPYC).", "r²SCAN optical spectrum in VASP, 4 runs (100 to 103 atoms): 539 to 1,161 s each on 16 vCPUs (AMD EPYC, Intel Xeon)."]}